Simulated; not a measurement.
{"formula": "BaSr2CaTe4", "space_group": "P2/m", "property": "refractive index and optical absorption", "method": {"name": "r²SCAN with spin–orbit coupling, by independent particles, with the shift that would give HSE06's gap without the coupling, and without excitons, local fields or phonons", "program": "dft", "known_error": "In our tests it missed 15 measured gaps of compounds of Tl, Pb or Bi by 0.4 eV on average, mostly too low, and eight refractive indices were 4% too high."}, "notes": ["Each transition is smeared by 0.1 eV, which limits how well an onset is placed.", "The onsets share the error of HSE06's gap. In our tests on 150 semiconductors to which it gave 1 to 4 eV, HSE06 missed the measured gap by 0.3 eV on average, and was up to about 1 eV too narrow in ionic ones.", "The remaining notes are on the crystal's structure and ground state.", "The gap in r²SCAN+rVV10 is typically 20 to 30% too narrow, by our tests.", "With spin–orbit coupling a gap in r²SCAN+rVV10 is usually too narrow, so it needn't be nearer the real one than the gap without."], "caution": "Some of these results are doubtful; see the notes after them.", "values": {"refractive_index_at_long_wavelengths": 2.36, "electronic_permittivity": 5.58, "refractive_index_at_589_nm": 2.56, "birefringence_at_long_wavelengths": 0.004, "birefringence_at_589_nm": 0.01, "abbe_number": null, "onset_of_direct_absorption_at_1_per_μm_eV": 2.73, "onset_above_band_gap_eV": 0.67, "onset_of_direct_absorption_at_10_per_μm_eV": 3.14, "direct_absorption_at_589_nm_per_μm": 0.022, "efficiency_of_an_ideal_solar_cell_0.5_μm_thick_by_direct_absorption_percent": 7.5}, "structure": {"cell": {"a": 8.187, "b": 4.727, "c": 8.194, "beta": 109.44}, "sites": [["Ba", "1a", 0, 0, 0], ["Sr", "1e", 0.5, 0.5, 0], ["Sr", "1g", 0.5, 0, 0.5], ["Ca", "1f", 0, 0.5, 0.5], ["Te", "2m", 0.2461, 0, 0.7374], ["Te", "2n", 0.2547, 0.5, 0.2632]], "relaxed_in": "r²SCAN+rVV10", "starting_structure": "a calculated one from the Alexandria database"}, "ground_state": {"method": "r²SCAN+rVV10", "program": "dft", "energy_above_hull_meV_per_atom": 29, "magnetic_order": "none"}, "notes_on_the_results": {"notes": ["Every transition is moved up by 0.33 eV, which without the coupling would make the least direct gap 2.33 eV, as in HSE06. The coupling narrows r²SCAN's least direct gap by 0.26 eV, to 1.73 eV, which the shift makes 2.06 eV. It narrows r²SCAN's band gap by 0.26 eV, and the same change turns the 2.33 eV in HSE06 into 2.06 eV.", "Direct absorption that is under 1 per μm, but can still matter in a thick piece, begins at the least direct gap of 2.06 eV.", "The polarisations' onsets lie close together: their spread, from where one reaches 1 per μm to where all do, is 0.01 eV.", "Up to 9 eV, the mean ε₂, smoothed, has a peak of 8.4 at 5.5 eV.", "Light of 589 nm lies above the direct gap, so the index there is the real part of a complex one, which we haven't tested and which can change fast with the wavelength. The mean index rises by 0.2088 from 656 to 486 nm, for an Abbe number of 7.5, which doesn't count, since the crystal absorbs at or near those wavelengths.", "Sunlight (AM1.5G) offers 13.2 mA/cm² above the band gap of 2.06 eV, of which a film 500 nm thick on a mirror, with no reflection at its front, absorbs 4.7. With only the radiative loss of a perfect absorber with that gap, a film's efficiency would be 7.5%.", "Without the coupling, by the same functional and shift, absorption would reach 1 per μm at 2.91 eV, which is 0.58 eV above its band gap of 2.33 eV; the spread between polarisations would be 0.08 eV; the index at 589 nm would be 2.54; a film's efficiency would be 5.8%."]}, "run_times": {"this_property": ["r²SCAN single point, 2 runs (8 atoms): 12 s (32 k-points) and 14 s (120 k-points) on 4 vCPUs (AMD EPYC).", "r²SCAN single point with band energies, 2 runs (8 atoms, 32 k-points): 14 s (bands at 20 k-points) and 25 s (bands at 88 k-points) on 4 vCPUs (AMD EPYC).", "HSE06 single point with band energies (8 atoms, 45 k-points, bands at 4 k-points): 22 s on 16 vCPUs (AMD EPYC).", "r²SCAN+SOC single point with band energies (8 atoms, 32 k-points, with a search for the band edges over many further k-points): 14 s on 16 vCPUs (AMD EPYC).", "r²SCAN+SOC single point with independent-particle optics (8 atoms, 48 k-points, 1,296-point k-mesh for the optics, 142 empty bands): 20 min on 32 vCPUs (AMD EPYC).", "r²SCAN single point with independent-particle optics (8 atoms, 48 k-points, 1,296-point k-mesh for the optics, 71 empty bands): 2.6 min on 16 vCPUs (AMD EPYC).", "r²SCAN single point with independent-particle optics (8 atoms, 54 k-points, 71 empty bands): 11 min on 4 vCPUs (AMD EPYC).", "Together these used 13 vCPU-hours."]}}